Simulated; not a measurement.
{"formula": "LaZn3N3", "space_group": "P6_3/mmc", "property": "spin–orbit splittings at the band edges", "method": {"name": "r²SCAN with spin–orbit coupling", "program": "dft", "known_error": "In our tests on 11 semiconductors with no atom heavier than tellurium, r²SCAN's split-off energies were typically 5% under the measured ones (in Carrier and Wei, arXiv:cond-mat/0403409), while its gaps are usually too narrow, and its spin splittings have had only one test against measurement (Sakano et al., arXiv:1205.3005)."}, "notes": ["The bands, and so the gap, were made self-consistent with spin–orbit coupling, with no atom moved.", "The crystal has an inversion, which with time reversal keeps every level twofold, so no band's spins are split."], "values": {"r²SCAN_gap_without_the_coupling_eV": 1.08, "r²SCAN_gap_with_the_coupling_eV": 1.07, "valence_top_at": "Γ", "conduction_bottom_at": "Γ", "valence_spin_splitting_meV": 0, "valence_spin_splitting_coefficient_α_eV_Å": 0, "conduction_spin_splitting_meV": 0, "conduction_spin_splitting_coefficient_α_eV_Å": 0}, "structure": {"cell": {"a": 3.494, "c": 17.623}, "sites": [["La", "2a", 0, 0, 0], ["Zn", "2c", "1/3", "2/3", 0.25], ["Zn", "4f", "1/3", "2/3", 0.6367], ["N", "2d", "1/3", "2/3", 0.75], ["N", "4f", "1/3", "2/3", 0.0876]], "relaxed_in": "r²SCAN", "starting_structure": "a guess, made by putting other elements into a structure that a learned potential had relaxed, and scaling its cell"}, "ground_state": {"method": "r²SCAN", "program": "dft", "energy_above_hull_meV_per_atom": 14, "magnetic_order": "none"}, "notes_on_the_results": {"notes": ["Without the coupling, neither edge is a threefold level that lies clear of the other bands, so no split-off energy is given.", "The remaining notes are on the crystal's structure and ground state.", "At its size, the gap in r²SCAN is typically 20 to 40% too narrow, by our tests, and can be under half the real one."]}, "run_times": {"this_property": ["r²SCAN+SOC single point with band energies (14 atoms, 98 k-points, with a search for the band edges over many further k-points): 12 s on 16 vCPUs (AMD EPYC)."]}}